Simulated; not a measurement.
{"formula": "Bi3O2(AsO4)2", "space_group": "P-1", "property": "electric field gradients and quadrupole couplings", "method": {"name": "r²SCAN", "program": "dft", "known_error": "In our tests on 74 crystals, none a known magnet or with a U, 83 quadrupole couplings lay typically 10% from the measured ones, but small ones can be far off, and in four salts with nearly degenerate d orbitals Fe's Mössbauer splittings were mostly 1.6 to 3 times too large."}, "notes": ["The gradients are for atoms at rest. Vzz is the tensor's principal value of largest size. A coupling is the size of eQVzz/h, for the isotope's tabulated quadrupole moment Q (Stone, IAEA, INDC(NDS)-0833, 2021, and for Bi arXiv:2503.19488). A site's number counts its element's sites in the structure's order. The gradients are calculated with harder PAW data than usual, which can change the gradients at elements other than Bi by about a tenth.", "Spin–orbit coupling is left out, which can move the gradients at and beside Bi. In our tests it moved some heavy elements' by next to nothing, and Bi's in Bi₂Se₃ by over half.", "The gradients are those of the magnetic state, whose order, uneven filling of the orbitals or slight distortion can give a site a gradient or an asymmetry that the structure's symmetry forbids. Where it makes a site's atoms differ, the largest is given. An NQR line leaves out the hyperfine field of that order, which would split it.", "The remaining notes are on the crystal's structure and ground state.", "Where the moments lie on non-metals, the gap in r²SCAN can be far narrower than a hybrid functional's.", "r²SCAN can choose the wrong magnetic order, or give one to a crystal that really has none."], "structure": {"cell": {"a": 7.031, "b": 7.247, "c": 9.486, "alpha": 110.26, "beta": 107.13, "gamma": 91.92}, "sites": [["Bi", "2i", 0.1989, 0.3307, 0.4255], ["Bi", "2i", 0.2225, 0.0848, 0.9689], ["Bi", "2i", 0.2725, 0.7496, 0.2], ["As", "2i", 0.2297, 0.4823, 0.8057], ["As", "2i", 0.3089, 0.8718, 0.5924], ["O", "2i", 0.0494, 0.4729, 0.6356], ["O", "2i", 0.1018, 0.9761, 0.1313], ["O", "2i", 0.1167, 0.8788, 0.6648], ["O", "2i", 0.1282, 0.3491, 0.8888], ["O", "2i", 0.1804, 0.3166, 0.1785], ["O", "2i", 0.2697, 0.9652, 0.4473], ["O", "2i", 0.3135, 0.7128, 0.9479], ["O", "2i", 0.3787, 0.6462, 0.5186], ["O", "2i", 0.4093, 0.3821, 0.7344], ["O", "2i", 0.5034, 0.0059, 0.7593]], "relaxed_in": "r²SCAN", "starting_structure": "a calculated one from the Materials Project"}, "values": {"sites": {"Bi1": {"Vzz_1e21_V_per_m2": -15.0, "asymmetry": 0.41, "Vzz_axis": "at 18° to its shortest bond (to O)", "isotope": "209Bi", "quadrupole_coupling_size_MHz": 153, "highest_NQR_line_MHz": 25.1}, "Bi2": {"Vzz_1e21_V_per_m2": -52.3, "asymmetry": 0.32, "Vzz_axis": "at 29° to its shortest bond (to O)", "isotope": "209Bi", "quadrupole_coupling_size_MHz": 533, "highest_NQR_line_MHz": 88.1}, "Bi3": {"Vzz_1e21_V_per_m2": -36.3, "asymmetry": 0.16, "Vzz_axis": "at 33° to its shortest bond (to O)", "isotope": "209Bi", "quadrupole_coupling_size_MHz": 371, "highest_NQR_line_MHz": 61.6}, "As1": {"Vzz_1e21_V_per_m2": -4.16, "asymmetry": 0.72, "isotope": "75As", "quadrupole_coupling_size_MHz": 31.3, "highest_NQR_line_MHz": 16.9}, "As2": {"Vzz_1e21_V_per_m2": -3.75, "asymmetry": 0.69, "isotope": "75As", "quadrupole_coupling_size_MHz": 28.2, "highest_NQR_line_MHz": 15.2}, "O1": {"Vzz_1e21_V_per_m2": 11.8, "asymmetry": 0.52, "isotope": "17O", "quadrupole_coupling_size_MHz": 7.32, "highest_NQR_line_MHz": 2.09}, "O2": {"Vzz_1e21_V_per_m2": -5.87, "asymmetry": 0.28, "isotope": "17O", "quadrupole_coupling_size_MHz": 3.64, "highest_NQR_line_MHz": 1.07}, "O3": {"Vzz_1e21_V_per_m2": 13.1, "asymmetry": 0.35, "isotope": "17O", "quadrupole_coupling_size_MHz": 8.08, "highest_NQR_line_MHz": 2.37}, "O4": {"Vzz_1e21_V_per_m2": 11.9, "asymmetry": 0.38, "isotope": "17O", "quadrupole_coupling_size_MHz": 7.37, "highest_NQR_line_MHz": 2.15}, "O5": {"Vzz_1e21_V_per_m2": 18.7, "asymmetry": 0.66, "isotope": "17O", "quadrupole_coupling_size_MHz": 11.6, "highest_NQR_line_MHz": 3.24}, "O6": {"Vzz_1e21_V_per_m2": 12.4, "asymmetry": 0.5, "isotope": "17O", "quadrupole_coupling_size_MHz": 7.69, "highest_NQR_line_MHz": 2.21}, "O7": {"Vzz_1e21_V_per_m2": 11.9, "asymmetry": 0.33, "isotope": "17O", "quadrupole_coupling_size_MHz": 7.39, "highest_NQR_line_MHz": 2.17}, "O8": {"Vzz_1e21_V_per_m2": 12.2, "asymmetry": 0.48, "isotope": "17O", "quadrupole_coupling_size_MHz": 7.52, "highest_NQR_line_MHz": 2.17}, "O9": {"Vzz_1e21_V_per_m2": 13.0, "asymmetry": 0.3, "isotope": "17O", "quadrupole_coupling_size_MHz": 8.03, "highest_NQR_line_MHz": 2.37}, "O10": {"Vzz_1e21_V_per_m2": 12.3, "asymmetry": 0.61, "isotope": "17O", "quadrupole_coupling_size_MHz": 7.59, "highest_NQR_line_MHz": 2.14}}}, "ground_state": {"method": "r²SCAN", "program": "dft", "energy_above_hull_meV_per_atom": 61, "magnetic_order": "antiferromagnetic"}, "notes_on_the_results": {"notes": ["By Löwdin's projections, Bi1's p orbital along the axis of Vzz holds 0.50 electrons, and the two across it 0.48 each on average; Bi2's p orbital along the axis of Vzz holds 0.62 electrons, and the two across it 0.48 each on average; Bi3's p orbital along the axis of Vzz holds 0.57 electrons, and the two across it 0.48 each on average. These counts move charge from anions to cations, so they compare only between sites with like neighbours, and to about 0.03 electron. In our tests an imbalance of under 0.2 electron followed the gradient poorly."]}, "run_times": {"this_property": ["r²SCAN single point with electric field gradients (60 atoms, 56 k-points, spin-polarised, 800 eV cutoff): 12 min on 16 vCPUs (AMD EPYC).", "r²SCAN single point (60 atoms, 56 k-points, spin-polarised): 3.2 min on 16 vCPUs (AMD EPYC).", "Together these used 4.1 vCPU-hours."]}}